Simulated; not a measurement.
{"formula": "YPO4", "space_group": "I4_1/amd", "property": "the optical frequencies, with the atoms that move in each", "method": {"name": "lattice dynamics at Γ, starting from the crystal as relaxed in BLYP", "program": "our DFT code", "run_in": "BLYP", "as_run": ["Our DFT code calculated the vibrations at Γ by perturbation theory in BLYP, for the relaxed crystal."], "in_general": "The harmonic frequencies at the zone centre of the primitive cell are calculated in the ground state's own method and magnetic order, for a metal or an insulator. They leave out the longitudinal shift, anharmonicity and the rest of the zone, so they can't show that a crystal is stable. Against 15 or more crystals' measurements, r²SCAN's and HSE06's highest frequency was typically 2 or 3% off, more if soft. Our DFT code gives the force constants, or VASP the forces on displaced atoms, from which our own scripts take them. The scripts impose the crystal's symmetry and the acoustic sum rule, and find the modes."}, "notes": ["Our DFT code calculated the vibrations at Γ by perturbation theory in BLYP, for the relaxed crystal."], "structure": {"origin_choice": 2, "cell": {"a": 7.026, "c": 6.11}, "sites": [["Y", "4a", 0, 0.75, 0.125], ["P", "4b", 0, 0.25, 0.375], ["O", "16h", 0, 0.0768, 0.215]], "relaxed_in": "BLYP", "starting_structure": "a measured one from the Crystallography Open Database"}, "values": {"lowest_optical_vibration_at_Γ_in_cm⁻¹": 129, "highest_vibration_at_Γ_without_the_longitudinal_shift_in_cm⁻¹": 987}, "notes_on_the_results": {"notes": ["Optical vibrations at Γ in cm⁻¹, each with the element that has the largest share of its kinetic energy: 129 (100% O), 152 (×2, 42% Y), 171 (86% Y), 195 (×2, 50% O), 199 (×2, 50% Y), 223 (100% O), 265 (×2, 73% O), 277 (49% Y), 293 (63% O), 313 (×2, 97% O), 314 (100% O), 397 (100% O), 462 (100% O), 493 (×2, 74% O), 527 (100% O), 549 (×2, 79% O), 602 (66% O), 623 (71% O), 917 (100% O), 917 (×2, 57% O), 930 (100% O), 950 (×2, 57% O), 985 (59% O), 987 (53% O). In a polar crystal these are the transverse frequencies.", "Each element's frequency in cm⁻¹, if one of its atoms moved in every primitive cell, all in step, with the other atoms held, as a root mean square over sites and directions: Y 188, P 692 and O 556. The root mean square of all the frequencies at Γ, with the three acoustic ones as zero, is 541 cm⁻¹."]}, "run_times": {"this_calculation": ["Our DFT code, BLYP DFPT Γ-point phonons with their ground state (12 atoms, 4×4×4 k-mesh): 26 s on 4 vCPUs (Intel Xeon)."]}}